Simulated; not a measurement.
{"formula": "La6ZnIn", "space_group": "I4/mmm", "property": "orbital make-up of the electronic states", "method": {"name": "r²SCAN, with Löwdin's projections of the states", "program": "our DFT code", "known_error": "In our tests on 61 crystals, our DFT code and VASP agreed within 0.05 eV on a centre and 1 point on a share nine times in ten, but another choice of orbitals often changes a share by 10 to 60% of itself, and typically moves a centre by 0.1 eV, or by 0.3 for an early metal's d and 0.7 for a metal's p."}, "notes": ["Our DFT code projects the states on free atoms' orbitals, made orthogonal by Löwdin's method, and our own script averages over energy, so counts and shares are approximate.", "A shell's centre is the mean energy of the middle 80% of its filled states, over all its element's atoms, and its marks are the means around their 10% and 90% points. Its count includes its share of the bonds, so a formally empty shell has one too.", "In our tests against measurement (in arXiv:1505.05245 and arXiv:2007.11150), r²SCAN put the d states of Zn and Cd 1.6 to 3.2 eV too high.", "Energies are from the Fermi level, and states are counted down to −12 eV, or −17 for La 5d, Zn 3d, In 5s and In 5p. A shell may have gaps between its marks, so its centre is a mean and needn't be a level. Weight in a distant band can pull a mark far out, and the centre too.", "Densities of states are of both spins, and are converged to about 5%, except beside narrow peaks and in dips. Those at the Fermi level are averaged over about 0.1 eV, so beside a steep edge they take in its tail.", "The rest of the states lies in shells that aren't named, such as most elements' outer s, or in no orbital, as between the atoms. Most metals' empty p shells aren't projected on, so their neighbours' counts and shares take in part of that weight.", "The d shell of La is wide enough to take in part of the neighbours' states, so its weight in the filled states and at the Fermi level can be too high.", "The f shell of La is empty in the free atom, so its count is mixed in from other states, and its weight in the filled states and at the Fermi level depends much on the projection.", "These states are calculated without spin–orbit coupling, which would split In 5p.", "The remaining notes are on the crystal's structure and ground state.", "r²SCAN can give a metal moments that are too large, or that the real one lacks, and can choose the wrong order."], "values": {"filled_shells": {"La 5d": {"electrons_per_atom": 2.3, "centre_eV": -1.07, "lower_mark_eV": -2.9, "upper_mark_eV": -0.3}, "La 4f": {"electrons_per_atom": 0.1, "centre_eV": -0.74, "lower_mark_eV": -2.0, "upper_mark_eV": -0.1}, "Zn 3d": {"electrons_per_atom": 10.0, "centre_eV": -7.14, "lower_mark_eV": -7.2, "upper_mark_eV": -7.1}, "In 5s": {"electrons_per_atom": 1.2, "centre_eV": -5.47, "lower_mark_eV": -5.9, "upper_mark_eV": -4.1}, "In 5p": {"electrons_per_atom": 2.1, "centre_eV": -1.44, "lower_mark_eV": -2.8, "upper_mark_eV": -0.4}}, "states_at_the_fermi_level_per_eV_per_atom": 0.78, "mean_states_per_eV_per_atom_in_ranges_from_the_fermi_level": {"−1.5 to 0 eV": 1.12, "−0.3 to 0 eV": 0.8, "0 to 0.3 eV": 0.88, "0 to 1.5 eV": 1.51}, "shares_at_the_fermi_level_percent": {"La 5d": 68, "In 5p": 10, "La 4f": 9, "the rest": 12}, "states_at_the_fermi_level_per_eV_per_atom_of_its_element": {"La 5d": 0.7, "La 4f": 0.098, "Zn 3d": 0.008, "In 5s": 0.014, "In 5p": 0.65}}, "structure": {"cell": {"a": 5.566, "c": 17.611}, "sites": [["La", "4e", 0, 0, 0.2518], ["La", "8g", 0, 0.5, 0.1042], ["Zn", "2a", 0, 0, 0], ["In", "2b", 0, 0, 0.5]], "relaxed_in": "r²SCAN", "starting_structure": "a calculated one from the Alexandria database"}, "ground_state": {"method": "r²SCAN", "program": "our DFT code", "energy_above_hull_meV_per_atom": 28, "magnetic_order": "antiferromagnetic"}, "notes_on_the_results": {"notes": ["Within 1.5 eV of the Fermi level the density of states, per eV and atom and averaged over about 0.1 eV, is highest (3.00) at the upper end of that range. Within 1.5 eV of the Fermi level it is lowest (0.77) at −0.05 eV."]}, "run_times": {"this_property": ["Our DFT code, r²SCAN single point with density of states (16 atoms, 147 k-points, 576-point k-mesh for the density of states, spin-polarised): 2.1 min on 16 vCPUs (AMD EPYC)."]}}